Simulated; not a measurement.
{"layers_of": "SiH", "formula": "SiH", "series": "Only the coverage changes.", "face": "C54-TiSi₂(131)", "about": "Part of a network of reactions for the thermal atomic layer deposition of TiSi2 on itself. The slab was cut from the crystal at rev-vdW-DF2's lattice (a = 4.805, b = 8.267, c = 8.541 Å), and is 7.5 Å thick, with its lowest 50% of atoms held and Si and Ti outermost. In rev-vdW-DF2 its surface energy is 10% above that of the lowest face that was tried, (111), at chemical potentials midway between those of the film's equilibria with its two neighbouring solids. In rev-vdW-DF2's tests of this slab with Cl, CO and an adatom, a finer k-mesh than the energies' moved an energy of adsorption by up to 0.01 eV (0.8%), a wider cell (where the site was the same) by 0.008 eV (0.5%), and more held layers by 0.01 eV (0.7%), where the percentages are of those energies' mean size. By rev-vdW-DF2's static energies this ending would take up more Si even at the film's Si-poor limit, so a lone fragment here binds to a face that would probably be partly covered. The film is taken to be this form of the crystal, though it may grow in another, or be amorphous.", "method": "Plane-wave PAW DFT in our DFT code. rev-vdW-DF2 made the structures and vibrations, from starts that learned potentials proposed, and r²SCAN+rVV10, optB88-vdW and RPBE are single points on those structures. optB88-vdW is close kin to rev-vdW-DF2, so their agreement shows little. RPBE has no dispersion, so it binds large fragments too weakly, to the slab and to each other. A star marks what is adsorbed. Energies are electronic, with no zero-point energy unless they say so. PET-MAD ran with D3 dispersion. The slab is Ti24Si48, with its lowest 36 atoms held, in a cell of 1.11 nm² by 25 Å, with a dipole correction. Its k-mesh is 2×2 shifted for structures and 3×3 shifted for energies, which are extrapolated from a Gaussian smearing of 0.2 eV. Each energy had a search for lower electronic states. rev-vdW-DF2's also tested for a magnet, and the other methods have spin only where it found one. Each layer is the lowest that was found with every copy whole and touching the slab, and with no atom of the slab over about 1.8 Å from its site. It has to repeat with the cell, so an order that doesn't fit is missed. Copies may not come within bonding distance, of about 1.25 single bonds, except by metal, Si or B atoms, or as bare P. Nothing here tests a layer against breaking up, or against a compound of the film.", "known_errors": ["Against 9 binding energies of H, O and small molecules on Ru, Rh and Ir, derived from measurements, the mean absolute error was 0.33 eV (29% of the mean size) in rev-vdW-DF2, 0.49 (43%) in r²SCAN+rVV10, 0.33 (29%) in optB88-vdW and 0.29 (25%) in RPBE. In rev-vdW-DF2, all of them were too strong. RPBE's error is mostly that of NH₃ and two alkanes, which it binds too weakly or not at all. In rev-vdW-DF2, 7 differences between them of over 0.2 eV (0.61 on average) were 25% off, and 100% had the right sign. So rev-vdW-DF2 missed our pass mark (0.2 eV and 25%, with differences under 50% off and 85% right in sign). Trends between faces are barely tested. No measured case had a halogen, a precursor or a large ligand, or was on Mo or a compound.", "Against the 7 densest layers seen in vacuum on Ru and Rh, the mean absolute error was 0.10 of a layer (17% of the mean size) in rev-vdW-DF2, 0.14 (23%) in r²SCAN+rVV10, 0.10 (17%) in optB88-vdW and 0.08 (14%) in RPBE. Ours end where one more molecule binds by under 30 kT, partly at assumed temperatures, and Cl's and Br's were 56% and 31% too dense in rev-vdW-DF2, though slow sticking may limit the measured ones. Against 2 measured falls of binding with coverage on Ru, the mean absolute error was 0.18 eV (41% of the mean size) in rev-vdW-DF2, 0.15 (34%) in r²SCAN+rVV10, 0.18 (40%) in optB88-vdW and 0.07 (16%) in RPBE. So rev-vdW-DF2 met our pass mark (20% in the layers, and 0.2 eV and 50% in the falls). No measured case was of a large ligand, or on Mo or a compound.", "For 42 random fragments and faces, a search twice as long from another seed differed by 0.010 eV a copy on average over 216 counts (4% of their mean change with coverage), and 0.24 at worst, where no atom of the slab had moved by over 0.8 Å. Where one had, it was 0.037 eV a copy on average over 69 counts (11% of their mean change with coverage), and 0.23 at worst.", "In 54 random cases with no spin in the narrower cells, VASP's r²SCAN+rVV10 gave the changes in a copy's mean energy with coverage within 0.011 eV of this program's on average (2.4% of their mean size), and 0.05 eV at worst."], "search": "At each count the learned potential PET-MAD began 64 to 96 relaxations, of ordered and random arrangements and of changes to the lowest. Another learned potential also ranked the lowest, with short anneals. DFT relaxed up to 4 of each count, and a lower one may exist.", "reaction": "SiH4(g) → SiH* + 1.5 H2(g)", "how_to_read": "A further copy's energy is the mean for those added since the row before. Structures have z from the clean slab's highest atom. Distances between copies leave out H. Only the last listed copy vibrates, with everything else still, and it needn't be a typical one.", "clean_face_in_rev-vdW-DF2": {"sides_Å": [[11.3, 0.0], [-0.33, 9.78]], "repeats_of_its_smallest_cell": 3, "work_function_eV": 4.38, "highest_atoms_Å": "Si 7.23 2.15 -2.34; Si 3.25 8.67 -2.34; Si 10.89 5.41 -2.34; Ti 9.73 1.04 -2.31; Ti 5.75 7.56 -2.31; Ti 2.09 4.30 -2.31; Si 4.61 3.26 -2.24; Si 0.95 0.00 -2.24; Si 8.27 6.52 -2.24; Si 8.34 4.55 -0.61; Si 4.68 1.29 -0.61; Si 0.70 7.81 -0.61; Ti 10.79 3.55 -0.62; Ti 7.13 0.28 -0.62; Ti 3.15 6.81 -0.62; Si 1.98 2.47 -0.55; Si 9.29 8.99 -0.55; Si 5.63 5.73 -0.55; Si 11.26 1.05 -0.03; Si 7.28 7.57 -0.03; Si 3.62 4.31 -0.03; Ti 6.21 3.27 -0.07; Ti 2.55 0.00 -0.07; Ti 9.87 6.53 -0.07; Si 8.75 2.11 0.00; Si 4.76 8.63 0.00; Si 1.10 5.37 0.00"}, "layers": [{"copies": 1, "per_nm²": 0.9, "each_further_copy_eV": {"rev-vdW-DF2": -1.02, "r²SCAN+rVV10": -1.01, "optB88-vdW": -0.89, "RPBE": -0.66, "range": "0.36 eV, 40% of their mean size (0.13 eV without RPBE)", "signs": "agree"}, "in_rev-vdW-DF2": {"copies_by_their_bonds": {"H to 1 Ti; Si to 3 Si and 2 Ti": 1}, "bonds_to_the_slab_Å": {"H–Ti": "2.01", "Si–Si": "2.41 to 2.72", "Si–Ti": "2.75 to 2.81"}, "mean_bader_charge_e": -0.31, "work_function_eV": 4.62, "largest_move_of_a_slab_atom_Å": 0.16, "the_last_copy's_wavenumbers_cm-1": "196 233 258 495 851 1428", "structure_Å": "Si 3.82 2.25 1.22; H 5.36 2.48 1.69"}}, {"copies": 3, "per_nm²": 2.7, "each_further_copy_eV": {"rev-vdW-DF2": -0.9, "r²SCAN+rVV10": -0.98, "optB88-vdW": -0.77, "RPBE": -0.55, "range": "0.43 eV, 54% of their mean size (0.21 eV without RPBE)", "signs": "agree"}, "mean_of_all_copies_eV": {"rev-vdW-DF2": -0.94, "r²SCAN+rVV10": -0.99, "optB88-vdW": -0.81, "RPBE": -0.59}, "in_rev-vdW-DF2": {"copies_by_their_bonds": {"Si to 3 Si and 2 Ti": 2, "H to 1 Ti; Si to 3 Si and 2 Ti": 1}, "bonds_to_the_slab_Å": {"H–Ti": "2.03", "Si–Si": "2.35 to 2.73", "Si–Ti": "2.83 to 2.98"}, "to_the_nearest_other_copy_Å": "4.80 to 4.95", "mean_bader_charge_e": -0.28, "work_function_eV": 4.59, "largest_move_of_a_slab_atom_Å": 0.16, "the_last_copy_is_bonded": "Si to 3 Si and 2 Ti", "the_last_copy's_wavenumbers_cm-1": "179 257 295 363 490 2093", "structure_Å": "Si 7.50 5.53 1.26; H 9.01 5.90 1.72; Si -0.32 8.83 1.13; H -0.15 8.87 2.62; Si 3.69 2.34 1.13; H 3.70 2.27 2.62"}}, {"copies": 6, "per_nm²": 5.4, "each_further_copy_eV": {"rev-vdW-DF2": -0.52, "r²SCAN+rVV10": -0.51, "optB88-vdW": -0.4, "RPBE": -0.17, "range": "0.35 eV, 88% of their mean size (0.12 eV without RPBE)", "signs": "agree"}, "mean_of_all_copies_eV": {"rev-vdW-DF2": -0.73, "r²SCAN+rVV10": -0.75, "optB88-vdW": -0.6, "RPBE": -0.38}, "in_rev-vdW-DF2": {"copies_by_their_bonds": {"Si to 3 Si and 2 Ti": 3, "Si to 1 Si and 1 Ti": 2, "Si to 1 Si and 2 Ti": 1}, "bonds_to_the_slab_Å": {"Si–Si": "2.35 to 2.53", "Si–Ti": "2.53 to 3.04"}, "to_the_nearest_other_copy_Å": "2.39 to 3.77", "contacts_of_bonding_length_between_copies": {"Si–Si": 2}, "mean_bader_charge_e": -0.21, "work_function_eV": 4.47, "largest_move_of_a_slab_atom_Å": 0.2, "the_last_copy_is_bonded": "Si to 1 Si and 1 Ti", "the_last_copy's_wavenumbers_cm-1": "176 278 319 494 580 2075", "structure_Å": "Si -0.16 5.53 1.89; H -0.16 4.25 2.71; Si 11.12 8.91 1.16; H 10.85 8.92 2.63; Si 7.51 5.66 1.14; H 7.25 5.45 2.61; Si 3.64 2.22 1.15; H 3.95 2.40 2.61; Si 2.98 8.30 1.76; H 3.87 8.34 2.98; Si 2.26 6.02 1.86; H 2.98 5.11 2.82"}}, {"copies": 9, "per_nm²": 8.1, "each_further_copy_eV": {"rev-vdW-DF2": -0.41, "r²SCAN+rVV10": -0.34, "optB88-vdW": -0.28, "RPBE": -0.02, "range": "0.39 eV, 149% of their mean size (0.13 eV without RPBE)", "signs": "too near zero to tell"}, "mean_of_all_copies_eV": {"rev-vdW-DF2": -0.62, "r²SCAN+rVV10": -0.61, "optB88-vdW": -0.5, "RPBE": -0.26}, "in_rev-vdW-DF2": {"copies_by_their_bonds": {"Si to 2 Si and 1 Ti": 3, "Si to 3 Si and 2 Ti": 3, "Si to 1 Si and 2 Ti": 3}, "bonds_to_the_slab_Å": {"Si–Si": "2.33 to 2.62", "Si–Ti": "2.51 to 3.01"}, "to_the_nearest_other_copy_Å": "2.40 to 2.93", "contacts_of_bonding_length_between_copies": {"Si–Si": 4}, "mean_bader_charge_e": -0.17, "work_function_eV": 4.4, "largest_move_of_a_slab_atom_Å": 0.23, "the_last_copy_is_bonded": "Si to 1 Si and 2 Ti", "the_last_copy's_wavenumbers_cm-1": "150 250 293 485 575 2025", "structure_Å": "Si 10.17 2.55 1.72; H 10.34 1.94 3.08; Si 2.52 5.81 1.73; H 2.70 5.20 3.08; Si 6.18 9.07 1.72; H 6.36 8.46 3.08; Si 11.24 8.80 1.25; H 10.81 8.99 2.68; Si 3.93 2.28 1.25; H 3.50 2.47 2.68; Si 7.58 5.54 1.25; H 7.15 5.73 2.67; Si 2.76 8.20 1.78; H 3.50 8.32 3.09; Si 6.75 1.68 1.78; H 7.48 1.80 3.09; Si 10.41 4.94 1.78; H 11.14 5.06 3.09"}}, {"copies": 12, "per_nm²": 10.9, "each_further_copy_eV": {"rev-vdW-DF2": -0.17, "r²SCAN+rVV10": -0.12, "optB88-vdW": -0.05, "RPBE": 0.23, "range": "0.40 eV, 281% of their mean size (0.12 eV without RPBE)", "signs": "differ, but only by RPBE's"}, "mean_of_all_copies_eV": {"rev-vdW-DF2": -0.51, "r²SCAN+rVV10": -0.49, "optB88-vdW": -0.39, "RPBE": -0.14}, "in_rev-vdW-DF2": {"copies_by_their_bonds": {"Si to 1 Si and 1 Ti": 4, "Si to 2 Si and 1 Ti": 2, "Si to 3 Si and 2 Ti": 2, "Si to 1 Ti": 2, "Si to 1 Si and 2 Ti": 1, "Si to 2 Ti": 1}, "bonds_to_the_slab_Å": {"Si–Si": "2.35 to 2.71", "Si–Ti": "2.54 to 2.90"}, "to_the_nearest_other_copy_Å": "2.32 to 2.78", "contacts_of_bonding_length_between_copies": {"Si–Si": 13}, "mean_bader_charge_e": -0.13, "work_function_eV": 4.46, "largest_move_of_a_slab_atom_Å": 0.3, "the_last_copy_is_bonded": "Si to 1 Si and 1 Ti", "the_last_copy's_wavenumbers_cm-1": "211 246 358 495 634 1995", "structure_Å": "Si 10.34 2.27 1.66; H 10.27 1.91 3.11; Si 2.20 5.93 1.91; H 2.75 4.91 2.86; Si 11.20 8.71 1.34; H 10.50 9.39 2.50; Si 6.76 1.69 1.75; H 7.55 1.90 3.01; Si 3.90 7.69 1.94; H 4.73 6.90 2.95; Si 6.12 9.09 1.76; H 6.77 8.57 3.00; Si 11.29 6.52 2.52; H 10.88 7.00 3.89; Si 7.47 5.56 1.20; H 7.00 5.76 2.62; Si -1.26 4.70 1.81; H -2.29 4.30 2.86; Si 4.72 3.08 1.97; H 4.91 3.83 3.26; Si 2.21 9.25 2.44; H 1.73 9.39 3.85; Si 2.75 1.86 1.81; H 1.62 2.37 2.67"}}, {"copies": 15, "per_nm²": 13.6, "each_further_copy_eV": {"rev-vdW-DF2": 0.33, "r²SCAN+rVV10": 0.46, "optB88-vdW": 0.57, "RPBE": 0.75, "range": "0.42 eV, 80% of their mean size (0.24 eV without RPBE)", "signs": "agree"}, "mean_of_all_copies_eV": {"rev-vdW-DF2": -0.34, "r²SCAN+rVV10": -0.3, "optB88-vdW": -0.2, "RPBE": 0.04}, "in_rev-vdW-DF2": {"copies_by_their_bonds": {"Si to 1 Si and 1 Ti": 9, "Si to 2 Si and 1 Ti": 4, "Si to 1 Si and 2 Ti": 1, "Si to 2 Ti": 1}, "bonds_to_the_slab_Å": {"Si–Si": "2.34 to 2.93", "Si–Ti": "2.49 to 2.82"}, "to_the_nearest_other_copy_Å": "2.33 to 2.46", "contacts_of_bonding_length_between_copies": {"Si–Si": 24}, "mean_bader_charge_e": -0.14, "work_function_eV": 4.61, "largest_move_of_a_slab_atom_Å": 0.32, "the_last_copy_is_bonded": "Si to 2 Ti", "the_last_copy's_wavenumbers_cm-1": "233 245 338 550 718 2024", "structure_Å": "Si 10.27 2.16 1.61; H 10.64 2.07 3.06; Si 2.36 5.64 1.72; H 2.85 5.21 3.07; Si 2.49 2.37 1.60; H 1.52 2.72 2.69; Si 0.29 6.88 2.23; H 0.03 6.72 3.71; Si 4.80 3.04 2.07; H 4.68 3.67 3.43; Si 0.99 -0.34 2.13; H 1.30 0.14 3.52; Si 2.66 8.00 1.72; H 3.40 8.00 3.04; Si 7.60 3.77 2.15; H 7.27 3.71 3.62; Si 8.40 0.56 1.69; H 7.88 1.19 2.98; Si 8.33 6.40 2.22; H 8.41 6.46 3.72; Si 4.16 0.72 2.19; H 3.67 0.62 3.62; Si 9.70 8.66 2.16; H 9.58 8.47 3.66; Si 6.19 5.71 1.61; H 5.12 5.98 2.63; Si 5.85 9.27 1.76; H 6.25 8.42 2.94; Si 9.92 4.57 1.78; H 10.69 4.56 3.08"}}, {"copies": 18, "per_nm²": 16.3, "each_further_copy_eV": {"rev-vdW-DF2": 0.99, "r²SCAN+rVV10": 1.09, "optB88-vdW": 1.26, "RPBE": 1.41, "range": "0.42 eV, 35% of their mean size (0.27 eV without RPBE)", "signs": "agree"}, "mean_of_all_copies_eV": {"rev-vdW-DF2": -0.12, "r²SCAN+rVV10": -0.07, "optB88-vdW": 0.05, "RPBE": 0.27}, "in_rev-vdW-DF2": {"copies_by_their_bonds": {"Si to 1 Si and 1 Ti": 9, "Si to 2 Si and 1 Ti": 6, "Si to 2 Ti": 3}, "bonds_to_the_slab_Å": {"Si–Si": "2.48 to 2.86", "Si–Ti": "2.51 to 3.04"}, "to_the_nearest_other_copy_Å": "2.32 to 2.40", "contacts_of_bonding_length_between_copies": {"Si–Si": 39}, "mean_bader_charge_e": -0.13, "work_function_eV": 4.74, "largest_move_of_a_slab_atom_Å": 0.34, "the_last_copy_is_bonded": "Si to 2 Si and 1 Ti", "the_last_copy's_wavenumbers_cm-1": "212 322 325 551 697 2031", "structure_Å": "Si 10.23 2.27 1.63; H 10.33 2.40 3.13; Si 2.58 5.53 1.63; H 2.68 5.65 3.13; Si 2.34 1.99 2.19; H 2.22 1.94 3.70; Si 0.03 6.73 2.22; H -0.03 6.49 3.71; Si 4.23 3.34 2.02; H 4.32 3.77 3.46; Si 0.57 0.08 2.02; H 0.66 0.51 3.46; Si 1.92 8.04 1.96; H 2.22 8.09 3.45; Si 7.67 3.47 2.22; H 7.61 3.24 3.71; Si 8.59 0.52 1.59; H 8.16 1.01 2.95; Si 4.60 7.04 1.59; H 4.17 7.54 2.95; Si 7.88 6.60 2.02; H 7.98 7.03 3.47; Si 4.01 0.21 2.23; H 3.96 -0.03 3.71; Si 9.66 8.51 2.19; H 9.53 8.47 3.70; Si 6.00 5.25 2.19; H 5.88 5.21 3.70; Si 5.91 1.52 1.96; H 6.20 1.56 3.44; Si 6.25 8.79 1.63; H 6.34 8.92 3.13; Si 9.56 4.78 1.96; H 9.86 4.82 3.44; Si 0.95 3.78 1.59; H 0.52 4.27 2.95"}}], "denser_layers": "With 19 copies PET-MAD's relaxations left no such layer: a copy broke up (32 starts). DFT didn't try that count. So the last row is where the search ended, and a real layer may saturate before or after it.", "lower_structures": ["In rev-vdW-DF2, with 12 in the cell, a start in which a copy broke up ended 0.21 eV a cell lower, so that layer is at best metastable."], "whether_the_methods_agree_on_further_copies": {"margin_eV": 0.05, "on_each_member's_sign": {"agree": 5, "disagree": 1, "too_close_to_tell": 1}, "on_each_pair's_order": {"agree": 20, "disagree": 0, "too_close_to_tell": 1}}, "run_times": ["a search for a fragment's layers with the learned potential PET-MAD (120 atoms): 4,569 s on 16 vCPUs (Intel Xeon).", "anneals by molecular dynamics, and relaxations with a learned potential, and not DFT, 7 runs (74 to 108 atoms): 108 to 131 s each on one shared H100.", "relaxations with a learned potential, and not DFT, 7 runs (74 to 108 atoms): 1 to 2 s each on one shared H100.", "rev-vdW-DF2 relaxation of a slab in our DFT code, 29 runs (72 to 108 atoms): 31 to 288 s each on 16 vCPUs (AMD EPYC, Intel Xeon).", "rev-vdW-DF2 single point on a slab in our DFT code, with a search for lower electronic states, 9 runs (72 to 108 atoms): 14 to 603 s each on 16 vCPUs (AMD EPYC, Intel Xeon).", "r²SCAN+rVV10 single point on a slab in our DFT code, with a search for lower electronic states, 8 runs (72 to 108 atoms): 72 to 317 s each on 16 vCPUs (AMD EPYC, Intel Xeon).", "optB88-vdW single point on a slab in our DFT code, with a search for lower electronic states, 8 runs (72 to 108 atoms): 26 to 124 s each on 16 vCPUs (AMD EPYC, Intel Xeon).", "RPBE single point on a slab in our DFT code, with a search for lower electronic states, 8 runs (72 to 108 atoms): 35 to 108 s each on 16 vCPUs (AMD EPYC, Intel Xeon).", "rev-vdW-DF2 force constants of an adsorbate by finite differences in our DFT code, 7 runs (74 to 108 atoms): 88 to 328 s each on 16 vCPUs (AMD EPYC, Intel Xeon)."]}